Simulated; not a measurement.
{"formula": "Y2Ir5P2", "space_group": "P4/mmm", "property": "Bader charges", "method": {"name": "r²SCAN, with Bader's analysis of the density", "program": "our DFT code", "known_error": "In our tests on over 100 crystals, our DFT code's and VASP's mean charges of an element differed by 0.01 e in the median, and by about 0.3 e at most, in perchlorates, where our DFT code's match a calculation with all the electrons."}, "notes": ["Sites are numbered by element in the order of the structure's list, and are given only where an element's atoms differ by 0.05 e or more.", "A Bader charge is not an oxidation state: in a salt it's usually smaller, and in an alloy it also counts how the atoms share the space.", "Our own script averages the atoms' charges, and gives any maximum of the density on a bond between two like atoms of a non-metal or metalloid to those atoms.", "Electrons between the atoms, as in an electride, count as an atom's unless the density has a maximum there.", "The values leave out spin–orbit coupling."], "values": {"mean_charges_e": {"Y": 1.82, "Ir": -0.66, "P": -0.16}, "charges_of_unlike_sites_e": {"Y1": 1.75, "Y2": 1.88}, "mean_basin_volumes_Å3": {"Y": 12.7, "Ir": 18.6, "P": 13.4}}, "structure": {"cell": {"a": 4.081, "c": 8.71}, "sites": [["Y", "1a", 0, 0, 0], ["Y", "1b", 0, 0, 0.5], ["Ir", "1c", 0.5, 0.5, 0], ["Ir", "4i", 0, 0.5, 0.2398], ["P", "2h", 0.5, 0.5, 0.3641]], "relaxed_in": "r²SCAN", "starting_structure": "a calculated one from the Alexandria database"}, "ground_state": {"method": "r²SCAN", "program": "our DFT code", "energy_above_hull_meV_per_atom": 11, "magnetic_order": "none"}, "run_times": {"this_property": ["Our DFT code, r²SCAN single point with Bader charges (9 atoms, 576 k-points): 29 s on 4 vCPUs (AMD EPYC)."]}}